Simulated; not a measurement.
{"formula": "MgTa2O6", "space_group": "Pbcn", "property": "Seebeck coefficient against doping and temperature", "of": {"carriers": "electrons"}, "method": {"name": "Boltzmann equation at a constant relaxation time, on r²SCAN's bands with spin–orbit coupling", "program": "The DFT code and BoltzTraP2 26.3.1", "known_error": "In our only tests with gaps over 1 eV in r²SCAN, on three oxides and TiCoSb, whose gaps reach 2.2 eV, it fell short of all 14 measured coefficients, typically by a third. Our checks add no k-points between the lines that a note describes, so a value can occasionally be off by several times what they show, above all where many bands cross near an edge, as in a supercell."}, "notes": ["Each mass is that of one parabolic band with as many electrons and the same conductivity or Seebeck coefficient.", "While one sign of carrier conducts, the coefficient depends on how the relaxation time changes with energy, and not on its length. The second set of values has scattering in proportion to the density of states, which in doped crystals missed measurements by more, nearly always falling short, and sometimes had the wrong sign.", "Doping only moves the Fermi level in the static crystal's bands, which is crude at 10²¹ per cm³. Phonon drag and polarons are left out, and whether the crystal can be so doped or so heated isn't calculated.", "The remaining notes are on the crystal's structure and ground state.", "In a wide-gap oxide of Ti, V, Nb, Ta, Mo or W, the gap in r²SCAN is typically 0 to 15% below the measured edge of absorption, by our tests."], "caution": "Some of these results are doubtful; see the notes after them.", "values": {"net_doping_per_cm3": [1e+18, 1e+19, 1e+20, 1e+21], "seebeck_coefficient_microvolt_per_K": {"300 K": [-708, -510, -315, -136], "600 K": [-786, -588, -390, -195], "900 K": [-823, -625, -426, -229]}, "seebeck_coefficient_with_scattering_by_density_of_states_microvolt_per_K": {"300 K": [-641, -443, -250, -82], "600 K": [-732, -534, -336, -144], "900 K": [-780, -582, -384, -188]}, "seebeck_coefficient_by_axis_microvolt_per_K": {"a": {"300 K": [-649, -451, -258, -100], "600 K": [-743, -545, -347, -157], "900 K": [-793, -595, -397, -202]}, "b": {"300 K": [-719, -520, -325, -146], "600 K": [-801, -602, -404, -210], "900 K": [-833, -634, -436, -238]}, "c": {"300 K": [-704, -506, -311, -131], "600 K": [-777, -579, -381, -185], "900 K": [-817, -618, -420, -223]}}, "conductivity_over_relaxation_time_1e18_per_ohm_m_s": {"300 K": [0.0086, 0.086, 0.84, 7.5], "600 K": [0.0058, 0.058, 0.57, 5.2], "900 K": [0.004, 0.04, 0.4, 3.7]}, "conductivity_over_relaxation_time_by_axis_1e18_per_ohm_m_s": {"a": {"300 K": [0.00067, 0.0066, 0.061, 0.38], "600 K": [0.0003, 0.003, 0.029, 0.23], "900 K": [0.00017, 0.0017, 0.017, 0.15]}, "b": {"300 K": [0.0092, 0.092, 0.91, 8.5], "600 K": [0.0069, 0.069, 0.69, 6.4], "900 K": [0.0051, 0.051, 0.51, 4.8]}, "c": {"300 K": [0.016, 0.16, 1.6, 14], "600 K": [0.01, 0.1, 1.0, 8.9], "900 K": [0.0068, 0.068, 0.67, 6.1]}}, "fermi_level_above_the_conduction_band_bottom_eV": {"300 K": [-0.15, -0.09, -0.03, 0.05], "600 K": [-0.36, -0.25, -0.13, 0.0], "900 K": [-0.6, -0.43, -0.25, -0.06]}, "conductivity_mass_in_electron_masses": {"300 K": [3.3, 3.3, 3.3, 3.7], "600 K": [4.9, 4.9, 4.9, 5.5], "900 K": [7.0, 7.0, 7.1, 7.6]}, "seebeck_mass_in_electron_masses": {"300 K": [5.3, 5.3, 5.3, 5.3], "600 K": [4.8, 4.8, 4.8, 4.6], "900 K": [4.3, 4.3, 4.3, 4.1]}, "highest_power_factor_over_relaxation_time_1e10_W_per_m_K2_s": {"300 K": 14, "600 K": 20, "900 K": 19}, "doping_at_that_power_factor_per_cm3": {"300 K": 7e+20, "600 K": 1e+21, "900 K": 1e+21}, "seebeck_coefficient_at_that_power_factor_microvolt_per_K": {"300 K": -161, "600 K": -195, "900 K": -229}, "gap_of_these_bands_eV": 4.65}, "structure": {"cell": {"a": 14.19, "b": 5.713, "c": 5.038}, "sites": [["Mg", "4c", 0, 0.1606, 0.25], ["Ta", "8d", 0.1598, 0.3215, 0.7424], ["O", "8d", 0.0793, 0.1155, 0.5902], ["O", "8d", 0.0962, 0.3952, 0.0712], ["O", "8d", 0.2442, 0.3745, 0.4176]], "relaxed_in": "r²SCAN", "starting_structure": "a guess, made by putting other elements into another crystal's structure, and relaxing or resizing it with learned potentials"}, "ground_state": {"method": "r²SCAN", "program": "dft", "energy_above_hull_meV_per_atom": 0, "magnetic_order": "none"}, "notes_on_the_results": {"notes": ["The bands have a gap of 4.65 eV, against a gap of 4.68 eV without spin–orbit coupling.", "The sums count the calculated bands' states within 1.2 eV of the band edges, with BoltzTraP2's limit on the Fermi function's argument (fd._FD_XMAX) set to 60. For the second set, our script finds the mean squared velocity at each energy in bins of 0.005 meV, on up to eight randomly shifted k-meshes.", "BoltzTraP2 interpolated the bands from 279 k-points that symmetry leaves distinct, and misses further points near the edges by about 2 meV. The crystal's lattice planes lie up to 14.2 Å apart, so each k-point near a band edge was put on a line of 16 across the zone, at right angles to those planes. As a check, the sums were repeated with lines of half as many, and with a Fourier series that is smoother from one line to the next, each time with other random shifts. That changes the given tables of Seebeck coefficients and conductivities by 5% or less, with a coefficient's size taken as at least 86 μV/K and at most 500.", "The values without an axis are for grains of all orientations side by side. It can conduct under 5% as well along a as it does at best, so the coefficient there is of little use.", "The highest power factor is sought among the dopings of 10¹⁷ to 10²¹ per cm³ that give the coefficient the carriers' own sign, and leave the Fermi level within 0.5 eV of the gap. At 600 and 900 K it is still rising at one of those limits."]}, "run_times": {"this_property": ["r²SCAN+SOC single point with band energies, 2 runs (36 atoms, 24 k-points): 39 s (bands at 27 k-points) and 90 s (bands at 65 k-points) on 16 vCPUs (Intel Xeon).", "r²SCAN+SOC single point with band energies, 2 runs (36 atoms, 24 k-points): 2.3 min (bands at 115 k-points) and 8.1 min (bands at 114 k-points) on 16 vCPUs (Intel Xeon).", "BoltzTraP2, band interpolation and Boltzmann transport, 3 runs (36 atoms, 37 bands): from 42 s to 51 s (both of those: 279 irreducible k-points) on 4 vCPUs (AMD EPYC), summing to 2.3 min.", "Together these used 3.5 vCPU-hours."]}}